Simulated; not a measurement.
{"property": "migration barrier of a dopant or an impurity", "host": "Rh", "host_structure": "fcc", "guest": "Nb", "defect": "Nb on a site of Rh, paired with a vacancy of Rh", "definition": "The highest point of the lowest path that was found on which the guest can travel without end in at least one direction, counted from the defect's lowest form (a form is a relaxed local minimum). As for diffusion in equilibrium, the path needn't pass through that form, though a guest that starts there has to get out of it first. Only paths on which the vacancy stays within 3.9 Å of the guest's site count, so the path has any way that the vacancy needs round the guest as well as their exchange. It leaves out the energy to form the vacancy.", "method": "Plane-wave PAW DFT in our DFT code, on the host's r²SCAN lattice, with the supercell fixed and all atoms free. Forms were relaxed from many starts and joined by climbing-image elastic bands, in r²SCAN at 420 eV, in 108 sites with 2×2×2 k-points. In all it took 7 relaxations and 9 bands in r²SCAN. r²SCAN's barrier is from single points on the deciding structures, at 520 eV with 4×4×4 k-points. It has no spin polarisation. There is no zero-point, thermal, spin–orbit or added dispersion term.", "known_errors": "r²SCAN missed 10 measured activation energies of solutes in Cu and Al by 0.23 eV on average (at worst 0.56 too low). No other host was checked. The search can miss a lower form or path. A second one, with other random starts and twice the effort, moved 3 of 97 barriers by over 0.1 eV. VASP, on the same structures, came within 0.02 eV of 18 r²SCAN barriers of closed-shell defects in hosts with a gap, on average, and 0.11 at worst.", "migration_barrier_eV": {"r2SCAN": 1.89}, "r2SCAN_barrier_is_for_travel": "in all three dimensions", "highest_hop_in_which_the_guest_moves": {"top_over_the_lowest_form_eV": {"r2SCAN": 1.5}, "top_over_its_own_lower_end_in_r2SCAN_as_relaxed_eV": 1.5}, "diffusion_by_thermal_vacancies": {"about": "The activation energy is the formation energy, less the binding (positive if they attract), plus the migration barrier, all in r²SCAN.", "r2SCAN_vacancy_formation_eV": 1.81, "r2SCAN_binding_of_the_lowest_pair_eV": -0.01, "r2SCAN_activation_energy_eV": 3.71}, "directions": {"about": "These are r²SCAN's as relaxed, and those by extent count from form A. Directions and planes are in the conventional cell, and stand for their equivalents, which together may span more dimensions than one path does. All but the lowest had a lighter search, and so are upper bounds.", "r2SCAN_barriers_by_extent_of_travel_eV": {"in all three dimensions": 1.77}}, "path": {"about": "Structures and energies here are r²SCAN's as relaxed, before the final single points, and energies count from form A. A letter stands for all of a form's copies by symmetry, and a hop may be taken either way. Up to five of the lowest forms are listed, with those on the path. Other atoms than those named may lie well off their sites.", "forms": {"A": {"r2SCAN_energy_eV": 0.0, "is": "Nb on a site of Rh, with a site of Rh empty 2.7 Å from its own. Nearest to the guest are 11 Rh at 2.63 to 2.75 Å."}, "B": {"r2SCAN_energy_eV": 0.09, "is": "Nb on a site of Rh, with a site of Rh empty 3.8 Å from its own. Nearest to the guest are 12 Rh at 2.68 to 2.70 Å."}}, "hops": [{"hop": 1, "between": ["A", "B"], "largest_moves": "Rh by 2.6 Å", "r2SCAN_energies_along_it_eV": [0.0, 0.39, 1.39, 1.77, 1.39, 0.46, 0.09], "is_the_highest": true}, {"hop": 2, "between": ["A", "A"], "largest_moves": "Nb by 2.5 Å", "r2SCAN_energies_along_it_eV": [0.0, 0.32, 1.14, 1.5, 1.13, 0.32, 0.0]}], "a_sequence_of_hops_that_repeats": [1, 1, 2], "at_the_highest_saddle": "Nearest to the guest are 12 Rh at 2.62 to 2.89 Å."}, "r2SCAN_as_relaxed_by_sites_in_the_supercell_eV": {"108": 1.77}, "structures": {"about": "The cells are the host's r²SCAN ones. The atoms are those within 4.5 Å of the guest, in Å from it, as r²SCAN relaxed them. The saddle needn't lie beside the lowest form.", "space_group": "Fm-3m (225)", "conventional_cell_ang": [[3.8, 0.0, 0.0], [0.0, 3.8, 0.0], [0.0, 0.0, 3.8]], "supercell_ang": [[0.0, 0.0, 11.4], [11.4, 0.0, 0.0], [0.0, 11.4, 0.0]], "lowest_form": ["Nb 0.00 0.00 0.00", "Rh 1.83 -0.04 1.89", "Rh -0.04 1.83 -1.89", "Rh 1.83 -0.04 -1.89", "Rh -0.04 1.83 1.89", "Rh 1.84 -1.96 0.00", "Rh -1.96 1.84 0.00", "Rh -0.07 -1.97 1.90", "Rh -0.07 -1.97 -1.90", "Rh -1.97 -0.07 -1.90", "Rh -1.97 -0.07 1.90", "Rh -1.95 -1.95 0.00", "Rh 3.69 -0.04 0.00", "Rh -0.04 3.69 0.00", "Rh -0.07 -0.07 3.79", "Rh -0.07 -0.07 -3.79", "Rh -0.07 -3.87 0.00", "Rh -3.87 -0.07 0.00"], "highest_saddle": ["Nb 0.00 0.00 0.00", "Rh -0.05 1.82 1.89", "Rh -0.05 1.82 -1.89", "Rh 1.88 -1.88 0.00", "Rh -1.97 1.82 0.00", "Rh 1.79 -0.11 2.06", "Rh 1.79 -0.11 -2.06", "Rh -1.98 -0.08 -1.89", "Rh -1.98 -0.08 1.89", "Rh -0.07 -1.97 -1.90", "Rh -0.07 -1.97 1.90", "Rh -1.95 -1.97 0.00", "Rh 2.76 0.87 0.00", "Rh -0.05 3.68 0.00", "Rh -0.11 -0.08 -3.82", "Rh -0.11 -0.08 3.82", "Rh -0.07 -3.86 0.00", "Rh -3.89 -0.08 0.00"]}, "warnings_in_any_run_including_those_set_aside": {"cutoff_below_recommended": "The cutoff of 420 eV is below the recommended 500 eV."}, "run_times": ["a stretch of the search, which is many r²SCAN relaxations and elastic bands, in our DFT code, 2 runs (107 atoms): 1,852 to 6,743 s each on 16 vCPUs (AMD EPYC).", "r²SCAN single point, at the higher cutoff and on the finer mesh, in our DFT code, 5 runs (107 atoms): 317 to 364 s each on 16 vCPUs (AMD EPYC).", "r²SCAN relaxation and single point of a cell without the pair, in our DFT code, 3 runs (107 to 108 atoms): 448 to 506 s each on 16 vCPUs (AMD EPYC)."]}